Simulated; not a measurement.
{"formula": "Fe2PtGa", "space_group": "F-43m", "property": "magnetic ground state among collinear orders", "method": {"name": "r²SCAN", "program": "dft", "known_error": "On metals of V to Ni other than oxides and halides in our tests, it told rightly whether a magnet has a net moment or is an antiferromagnet in 82 of 96, made strong magnets' net moments 14% too large on average, and gave moments to 13 of 22 that have no magnetic order. Its competing phases and elements may have used any of our builds. Put on one zero, their energies agreed within 0.13 meV per atom in nine of ten, but about one magnetic run in fifty ended in another state."}, "notes": ["The moments are spins alone, and a site's is that within a sphere whose radius is about 0.4 of its atom's shortest bond.", "A label such as Fe1 counts that element's sites, in the structure's order.", "The values with spin–orbit coupling rest on a further run, with no atom moved and the spins started along c. All the others leave it out.", "Moments that are too large can reverse the polarisation's sign, as they do in iron.", "r²SCAN puts the magnetic metals Cr, Fe and Co too low in energy beside many of their compounds, so one that has been made can seem unstable, most of all where that element is among its competing phases.", "In our tests r²SCAN made most magnetic metals' net moments too large, a few by over half. A weak moment can be several times too large, and even a large one may not be real."], "caution": "Some of these results are doubtful; see the notes after them.", "values": {"magnetic_order": "ferromagnetic", "kind_of_order_is_decided_in_this_method": true, "net_moment_μB_per_formula_unit": 5.57, "magnetisation_T": 1.22, "site_moments_μB": {"Fe1": 2.55, "Fe2": 3.03, "Pt": 0.25, "Ga": -0.05}, "spin_polarisation_at_fermi_level_percent": -30, "with_spin_orbit": {"sizes_of_spin_moments_μB": {"Fe": {"from": 2.55, "to": 3.02}, "Pt": 0.25}, "net_spin_moment_μB_per_formula_unit": 5.55}, "without_it_on_the_same_k_points": {"sizes_of_spin_moments_μB": {"Fe": {"from": 2.54, "to": 3.03}, "Pt": 0.25}, "net_spin_moment_μB_per_formula_unit": 5.54}, "list_of_orders": [{"order": "parallel spins", "energy_meV_per_magnetic_atom": 0}, {"order": "spins opposed in 1/4 of the Fe1–Fe2 pairs at 2.58 Å, none of the Fe2–Fe2 pairs at 4.22 Å and 1/4 of the Fe1–Fe2 pairs at 4.95 Å", "energy_meV_per_magnetic_atom": 69}, {"order": "spins opposed in 1/4 of the Fe1–Fe2 pairs at 2.58 Å, half of the Fe2–Fe2 pairs at 4.22 Å and 7/12 of the Fe1–Fe2 pairs at 4.95 Å", "energy_meV_per_magnetic_atom": 137}, {"order": "spins opposed in all of the Fe1–Fe2 pairs at 2.58 Å, none of the Fe2–Fe2 pairs at 4.22 Å and all of the Fe1–Fe2 pairs at 4.95 Å", "energy_meV_per_magnetic_atom": 403}]}, "structure": {"cell": {"a": 5.964}, "sites": [["Fe", "4a", 0, 0, 0], ["Fe", "4c", 0.25, 0.25, 0.25], ["Pt", "4b", 0.5, 0.5, 0.5], ["Ga", "4d", 0.75, 0.75, 0.75]], "relaxed_in": "r²SCAN", "starting_structure": "a calculated one from the Open Quantum Materials Database"}, "ground_state": {"method": "r²SCAN", "program": "dft", "energy_above_hull_meV_per_atom": 48}, "notes_on_the_results": {"notes": ["By their coarse meshes of k-points, the list's energies can be several meV off.", "The polarisation is averaged over about 0.1 eV, and is negative since it favours the minority spin.", "Another structure of this formula, one built by analogy with a form of Ni₂PtGa, in space group P4/mmm, lies 6 meV per atom below the crystal.", "This is the lowest state found from ten collinear starts. The list's distances and energies, per Fe, are from rougher runs with fewer k-points, on the structure relaxed from parallel spins. With the two compared states relaxed and with the full k-points, the best other state of short period (spins opposed in half of the Fe1–Fe2 pairs at 2.58 Å, 2/3 of Fe2–Fe2 at 4.22 Å and half of Fe1–Fe2 at 4.95 Å) lies 149 meV per Fe higher. An order that turns over less often, as with two layers up and two down, or unevenly, as with one spin in four, lies closer to parallel spins, at +62 meV per Fe with the full k-points, but isn't counted as the best other state. At least one more order whose period is longer than the shortest in its direction lies closer too, and isn't counted either. The list leaves out further states, from +163 up."]}}